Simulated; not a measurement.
{"formula": "C10H8ClN3O2", "space_group": "P-1", "property": "effective masses", "method": {"name": "r²SCAN+rVV10 without spin–orbit coupling or phonons, as the bare bands' conductivity masses, averaged over each edge's carriers at 300 K", "program": "The DFT code and BoltzTraP2 26.3.1"}, "notes": ["A carrier's mass is the harmonic mean over directions.", "The distance to the next band is the least at one k-point, among the states within 0.1 eV of the edge.", "A density-of-states mass gives the effective density of states at 300 K, and can lie under the conductivity mass where a band isn't parabolic.", "Values are capped at 50 mₑ. A heavier mass is only rough, and the interpolation's noise can make it far too light.", "Coordinates of k are in the reciprocal axes of the conventional cell."], "caution": "Some of these results are doubtful; see the notes after them.", "values": {"electron_mass_mₑ": 17, "electron_masses_by_direction_mₑ": {"at 2° from c": 7.1, "at 12° from the normal to the bc plane": 32, "at 17° from b": "over 50"}, "electron_density_of_states_mass_mₑ": 10, "effective_density_of_conduction_states_at_300_K_per_cm3": 8.4e+20, "conduction_bottom_at": "zone-boundary point k = (0.5, 0, −0.5)", "distance_to_the_next_conduction_band_eV": 0.22, "hole_mass_mₑ": 5.9, "hole_masses_by_direction_mₑ": {"at 8° from c": 3.0, "at 9° from [110]": 5.6, "at 4° from [1−10]": "over 50"}, "hole_density_of_states_mass_mₑ": 8.1, "effective_density_of_valence_states_at_300_K_per_cm3": 5.8e+20, "valence_top_at": "zone-boundary point k = (0.5, 0, 0)", "distance_to_the_next_valence_band_eV": 0.13}, "structure": {"cell": {"a": 7.378, "b": 7.845, "c": 9.273, "alpha": 99.39, "beta": 102.54, "gamma": 96.93}, "sites": [["C", "2i", 0.0105, 0.1616, 0.2533], ["C", "2i", 0.0473, 0.7111, 0.8262], ["C", "2i", 0.0698, 0.0136, 0.8012], ["C", "2i", 0.1832, 0.7609, 0.9611], ["C", "2i", 0.2041, 0.0631, 0.9362], ["C", "2i", 0.2606, 0.9371, 0.0189], ["C", "2i", 0.3103, 0.6438, 0.5874], ["C", "2i", 0.3337, 0.4778, 0.6398], ["C", "2i", 0.333, 0.9323, 0.5668], ["C", "2i", 0.4078, 0.8149, 0.6614], ["H", "2i", 0.0108, 0.4258, 0.2175], ["H", "2i", 0.0261, 0.1119, 0.7378], ["H", "2i", 0.1172, 0.1988, 0.3585], ["H", "2i", 0.2172, 0.3746, 0.5797], ["H", "2i", 0.266, 0.1989, 0.9806], ["H", "2i", 0.3414, 0.4961, 0.7604], ["H", "2i", 0.4327, 0.8902, 0.216], ["H", "2i", 0.465, 0.4361, 0.623], ["O", "2i", 0.2044, 0.8304, 0.447], ["O", "2i", 0.3694, 0.0909, 0.5822], ["N", "2i", 0.1917, 0.6485, 0.4628], ["N", "2i", 0.3922, 0.9843, 0.1568], ["N", "2i", 0.466, 0.1478, 0.2101], ["Cl", "2i", 0.2604, 0.6031, 0.0608]], "relaxed_in": "r²SCAN+rVV10", "starting_structure": "a measured one from the Crystallography Open Database"}, "ground_state": {"method": "r²SCAN+rVV10", "program": "dft", "energy_above_hull_meV_per_atom": 376, "magnetic_order": "none"}, "notes_on_the_results": {"notes": ["Electrons, whose edge lies at the zone-boundary point k = (0.5, 0, −0.5): 7.13 mₑ at 2° from c, 31.8 at 12° from the normal to the bc plane and 120 at 17° from b, with a harmonic mean of 16.6. Their density-of-states mass, with all bands and valleys, is 10.3 mₑ. At the edge's own wavevector, the next band lies 0.40 eV higher. Among the states within 0.1 eV of the edge, that vertical distance falls to about 0.22 eV.", "Holes, whose edge lies at the zone-boundary point k = (0.5, 0, 0): 3.05 mₑ at 8° from c, 5.60 at 9° from [110] and 230 at 4° from [1−10], with a harmonic mean of 5.88. Their density-of-states mass, with all bands and valleys, is 8.14 mₑ. At the edge's own wavevector, the next band lies 0.32 eV lower. Among the states within 0.1 eV of the edge, that vertical distance falls to about 0.13 eV.", "HSE06 puts the valence top at zone-boundary point k = (0, 0.5, 0), so the holes' masses may differ from these.", "The remaining notes are on the crystal's structure and ground state.", "Its volume ends 6% smaller than in the measured structure from which it began. The calculation leaves out thermal and zero-point expansion.", "In our tests on crystals of molecules, so narrow a gap in r²SCAN+rVV10 was typically 25 to 40% narrower than HSE06's, which may itself be too narrow."], "on_the_method": {"known_error": "We have no test on crystals of molecules or on bands as narrow as its electrons' and holes', whose masses depend strongly on the functional, and whose real carriers often hop as small polarons."}}, "run_times": {"this_property": ["r²SCAN+rVV10 single point with band energies, 5 runs (48 atoms, 18 k-points): from 12 s (bands at 61 k-points) to 39 s (bands at 299 k-points) on 16 vCPUs (AMD EPYC), summing to 2.2 min.", "BoltzTraP2, band interpolation and Boltzmann transport (48 atoms, 4 bands, 497 irreducible k-points): 4 s on 4 vCPUs (Intel Xeon).", "Together these used 35 vCPU-minutes."]}}